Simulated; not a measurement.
{"formula": "Rh6Zn5In", "space_group": "Immm", "property": "plasma frequency and Fermi velocity", "method": {"name": "r²SCAN", "program": "The DFT code and BoltzTraP2 26.3.1", "known_error": "In our tests on 28 metals, its plasma frequencies missed the measured ones by 13% in the median and were mostly too high, most of all in the magnets Fe and FeSn, at 1.7 and 2.6 times the measured."}, "notes": ["BoltzTraP2 interpolated the bands from 10774 irreducible k-points. The sums over the Fermi surface are at 300 K, without spin–orbit coupling. The plasma frequency is Drude's, unscreened. All electrons are taken to have one mean free path λ, which isn't calculated. Correlations that make electrons heavier are left out."], "structure": {"cell": {"a": 4.277, "b": 6.057, "c": 12.816}, "sites": [["Rh", "4g", 0, 0.238, 0], ["Rh", "8l", 0, 0.2561, 0.3297], ["Zn", "2b", 0, 0.5, 0.5], ["Zn", "4i", 0, 0, 0.1681], ["Zn", "4j", 0.5, 0, 0.335], ["In", "2c", 0.5, 0.5, 0]], "relaxed_in": "r²SCAN", "starting_structure": "a calculated one from the Alexandria database"}, "values": {"plasma_frequency_eV": 6.15, "rms_fermi_velocity_1e5_m_per_s": 7.01, "resistivity_times_mean_free_path_1e-16_ohm_m2": 9.5, "lowest_plasma_frequency_eV": 6.0, "highest_plasma_frequency_eV": 6.36, "resistivity_times_mean_free_path_along_best_axis_1e-16_ohm_m2": 9.0, "resistivity_times_mean_free_path_along_worst_axis_1e-16_ohm_m2": 9.99}, "ground_state": {"method": "r²SCAN", "program": "dft", "energy_above_hull_meV_per_atom": 4, "magnetic_order": "none"}, "notes_on_the_results": {"notes": ["The plasma frequency is 6.36 eV along a, 6.09 along b and 6.00 along c, with a root mean square of 6.15. On their own k-mesh, these sums have 0.41 states per eV and atom at the Fermi level.", "The resistivity times λ is 9.00 × 10⁻¹⁶ Ω m² along a, 9.58 along b and 9.99 along c, with a harmonic mean of 9.50."]}, "run_times": {"this_property": ["r²SCAN single point with band energies, 23 runs (12 atoms, 243 k-points): from 9 s (bands at 93 k-points) to 36 s (bands at 1,197 k-points) on 16 vCPUs, summing to 9.9 min.", "BoltzTraP2, band interpolation and Boltzmann transport, 4 runs (12 atoms, 9 bands): from 10 s (192 irreducible k-points) to 25 s (1,331 irreducible k-points) on 4 vCPUs (AMD EPYC), summing to 62 s.", "BoltzTraP2, band interpolation and Boltzmann transport, 2 runs (12 atoms, 9 bands): 2.2 min (4,063 irreducible k-points) and 8.6 min (10,774 irreducible k-points) on 32 vCPUs (AMD EPYC).", "Together these used 8.5 vCPU-hours."]}}